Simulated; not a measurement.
{"material": "amorphous Hf₄₁Al₃₁Sr₂₈ oxide", "family": "amorphous high-κ oxides", "design": {"base": "Hf", "second": "Al", "second_percent": 31, "third": "Sr", "third_percent": 28, "fourth": null, "fourth_percent": 0, "nitrogen": 0}, "nominal_atomic_percent": {"Al": 12.09, "Hf": 15.98, "O": 61.01, "Sr": 10.92}, "method": "One cell of this glass, which learned potentials quenched from the melt and DFT then relaxed. One cell's values scatter about the glass's. Springs kept the hot anions from pairing. So fast a quench leaves more disorder than a real glass has, and the composition may really crystallise or unmix. VASP then calculated the cells in r²SCAN+rVV10 at one k-point, without spin. A cell counts as relaxed if no force is over 0.15 eV/Å. A learned potential proposes how the ions follow a strain or a field, and directions in which it slides are pinned. That can leave one cell's modulus a fifth too high. The moduli are Voigt's averages, an upper bound. Neighbours are counted within 1.32 times the cation's usual distance to its three nearest anions, and their means are over the cations. The mean bond length averages each kind of bond's median. The formation energy is from the elements' crystals and molecules, whose runs had their own cutoff and k-meshes, with no correction. The electrons' responses are plain r²SCAN's. The spectrum is of independent electrons on a finer mesh, with the empty bands raised by HSE06's shift. Tauc's line is fitted where α is 30,000 to 200,000 per cm, and no gap is given where it ends well below the cells' lowest transitions. The index is at 633 nm, from ε∞ in a finite field, with that spectrum's dispersion.", "check_against_measurements": {"summary": "Against measurements on dense films and bulk glasses of oxides and oxynitrides, this method's mean error, and its root-mean-square error in a change, were: density 1% low and 5% (45 cases); Young's modulus 18% low and 21% (29 cases); index 1% high and 3% (34 cases); dielectric constant κ 3% low and 37% (76 cases); Tauc gap 13% low and 23% (31 cases, and 1 with no value). Over amorphous materials of all sorts, they were 1% high and 2% for 50 bond lengths, and 1% high and 13% for 53 coordination numbers. No formation energy or thermal conductivity was compared.", "properties": {"density": {"bar": "met", "least_change_taken_as_resolved": "12%"}, "Young's modulus": {"bar": "missed, with an error in a change of 21% (23% among films), against a bar of 11% and 64% for predicting no change", "least_change_taken_as_resolved": "26%"}, "refractive index": {"bar": "missed, with an error in a change of 4.1% among films, against a bar of 3.5% and 19% for predicting no change", "least_change_taken_as_resolved": "7%"}, "dielectric constant κ": {"bar": "missed, with an error in a change of 37% (45% among films), against a bar of 15% and 90% for predicting no change", "least_change_taken_as_resolved": "57%"}, "Tauc gap": {"bar": "missed, with an error in a change of 23%, against a bar of 9% and 39% for predicting no change", "least_change_taken_as_resolved": "26%"}, "mean bond length": {"bar": "missed, with an error in a change of 2.7% among films, against a bar of 2% and 22% for predicting no change", "least_change_taken_as_resolved": "4%"}, "mean coordination number": {"bar": "missed, with an error in a change of 13% (15% among films), against a bar of 10% and 69% for predicting no change", "least_change_taken_as_resolved": "17%"}}}, "atoms_in_the_cell": {"Al": 12, "Hf": 16, "O": 61, "Sr": 11}, "density_g_per_cm3": 6.038, "youngs_modulus_gpa": 87.984, "mean_coordination": 5.692, "mean_bond_length_angstrom": 2.184, "formation_energy_ev_per_atom": -3.469, "static_dielectric_constant": 13.111, "refractive_index": 1.837, "tauc_gap_ev": 5.436, "bulk_modulus_gpa": 83.346, "shear_modulus_gpa": 33.225, "electronic_dielectric_constant": 3.291, "hse06_gap_between_levels_at_gamma_ev": 4.913, "failures": [], "structure_from_the_learned_potential": {"cubic_cell_side_angstrom": 11.252, "positions_angstrom": {"Al": [[5.109, 3.217, 1.708], [9.717, 3.622, 10.77], [0.334, 9.189, 9.551], [6.912, 5.468, 0.218], [9.548, 0.658, 9.573], [3.309, 3.567, 4.068], [9.943, 9.842, 2.577], [5.459, 8.344, 7.13], [6.495, 5.515, 8.396], [8.714, 3.399, 8.083], [5.038, 9.257, 4.098], [4.0, 0.629, 5.859]], "Hf": [[6.736, 0.442, 7.492], [6.113, 3.593, 5.864], [6.388, 0.693, 0.174], [9.34, 1.203, 1.574], [1.449, 7.657, 0.497], [3.913, 0.248, 2.455], [1.668, 9.61, 3.752], [0.429, 4.189, 5.926], [7.164, 9.033, 1.603], [6.929, 0.751, 3.575], [9.571, 6.645, 0.937], [8.446, 6.552, 6.29], [2.557, 9.218, 6.829], [1.1, 1.293, 5.062], [0.877, 2.92, 8.697], [9.201, 1.781, 5.568]], "O": [[3.744, 10.828, 7.335], [6.016, 5.294, 10.027], [6.517, 6.977, 7.406], [8.648, 4.922, 0.112], [0.915, 8.969, 7.899], [3.492, 3.848, 2.298], [8.278, 10.504, 2.708], [6.349, 9.72, 7.718], [2.977, 6.487, 0.582], [5.969, 0.746, 9.39], [3.141, 1.922, 4.782], [8.448, 0.492, 11.071], [10.17, 3.167, 7.12], [8.842, 2.611, 9.63], [1.964, 4.626, 4.67], [10.327, 2.787, 0.943], [2.192, 10.798, 5.451], [5.314, 4.516, 7.54], [9.096, 1.542, 3.559], [11.093, 4.279, 9.897], [1.41, 2.318, 6.75], [10.676, 0.527, 5.872], [10.407, 5.725, 5.959], [1.182, 8.409, 2.25], [7.367, 1.793, 1.733], [11.175, 1.41, 9.52], [8.211, 5.062, 8.174], [11.051, 7.67, 10.382], [1.804, 9.38, 10.567], [3.865, 8.085, 7.942], [5.062, 1.873, 2.883], [5.121, 11.016, 4.586], [7.653, 2.468, 7.049], [4.727, 8.356, 5.539], [7.045, 2.527, 4.475], [9.306, 8.579, 1.523], [8.753, 7.851, 4.961], [2.344, 2.779, 9.954], [10.293, 10.267, 9.788], [10.728, 11.056, 1.6], [4.652, 4.466, 4.76], [1.423, 4.793, 7.6], [5.922, 10.838, 2.055], [9.207, 7.761, 7.737], [6.12, 4.717, 1.643], [7.794, 0.223, 5.537], [1.921, 8.157, 5.203], [5.223, 1.704, 6.628], [3.767, 0.191, 0.53], [10.876, 9.574, 4.018], [8.575, 0.137, 8.185], [7.477, 4.965, 5.388], [1.884, 0.324, 2.977], [0.248, 6.111, 1.143], [6.436, 9.763, 11.114], [6.011, 8.257, 3.007], [7.399, 7.16, 0.556], [5.338, 2.457, 0.167], [9.295, 6.028, 2.681], [3.619, 9.49, 3.064], [11.034, 2.783, 4.591]], "Sr": [[4.634, 2.842, 9.213], [4.269, 9.952, 9.737], [3.441, 5.861, 6.477], [1.288, 0.452, 0.128], [10.895, 6.263, 8.449], [10.978, 7.021, 3.974], [4.435, 6.335, 2.518], [8.153, 9.053, 9.441], [9.617, 9.685, 6.271], [8.18, 4.068, 3.038], [1.706, 4.288, 0.605]]}}, "structure_relaxed_by_dft": {"cubic_cell_side_angstrom": 11.208, "positions_angstrom": {"Al": [[5.095, 3.212, 1.703], [9.683, 3.613, 10.713], [0.309, 9.147, 9.546], [6.87, 5.449, 0.219], [9.493, 0.669, 9.522], [3.29, 3.561, 4.041], [9.91, 9.805, 2.555], [5.431, 8.31, 7.109], [6.464, 5.493, 8.367], [8.676, 3.388, 8.047], [5.028, 9.222, 4.089], [3.944, 0.628, 5.846]], "Hf": [[6.688, 0.446, 7.453], [6.085, 3.574, 5.832], [6.347, 0.7, 0.181], [9.311, 1.193, 1.548], [1.454, 7.596, 0.506], [3.907, 0.262, 2.481], [1.672, 9.56, 3.756], [0.435, 4.168, 5.89], [7.134, 8.996, 1.604], [6.919, 0.74, 3.572], [9.535, 6.628, 0.884], [8.412, 6.528, 6.274], [2.538, 9.189, 6.835], [1.075, 1.277, 4.978], [0.883, 2.9, 8.639], [9.151, 1.788, 5.539]], "O": [[3.715, 10.802, 7.352], [5.963, 5.272, 9.99], [6.485, 6.947, 7.369], [8.599, 4.892, 0.111], [0.901, 8.883, 7.901], [3.473, 3.821, 2.275], [8.252, 10.469, 2.681], [6.324, 9.674, 7.697], [2.986, 6.434, 0.575], [5.942, 0.747, 9.351], [3.122, 1.922, 4.743], [8.406, 0.478, 11.016], [10.123, 3.146, 7.071], [8.804, 2.591, 9.588], [1.959, 4.632, 4.632], [10.316, 2.775, 0.921], [2.212, 10.765, 5.443], [5.293, 4.499, 7.495], [9.086, 1.506, 3.533], [11.045, 4.266, 9.82], [1.402, 2.307, 6.692], [10.639, 0.531, 5.836], [10.361, 5.704, 5.944], [1.216, 8.328, 2.273], [7.344, 1.786, 1.726], [11.122, 1.405, 9.467], [8.176, 5.047, 8.146], [10.96, 7.64, 10.383], [1.785, 9.337, 10.546], [3.845, 8.046, 7.931], [5.07, 1.882, 2.887], [5.089, 10.98, 4.582], [7.597, 2.462, 7.031], [4.687, 8.328, 5.527], [7.085, 2.513, 4.477], [9.266, 8.544, 1.513], [8.719, 7.836, 4.938], [2.326, 2.724, 9.928], [10.233, 10.234, 9.733], [10.705, 11.001, 1.566], [4.639, 4.462, 4.715], [1.438, 4.769, 7.559], [5.894, 10.784, 2.076], [9.172, 7.728, 7.727], [6.099, 4.711, 1.66], [7.759, 0.208, 5.515], [1.906, 8.118, 5.214], [5.179, 1.711, 6.592], [3.786, 0.213, 0.544], [10.844, 9.548, 3.998], [8.536, 0.153, 8.125], [7.463, 4.941, 5.368], [1.859, 0.334, 2.98], [0.253, 6.06, 1.132], [6.385, 9.73, 11.08], [5.997, 8.209, 3.014], [7.363, 7.144, 0.53], [5.332, 2.473, 0.159], [9.274, 6.01, 2.642], [3.611, 9.458, 3.054], [10.996, 2.791, 4.525]], "Sr": [[4.608, 2.838, 9.172], [4.258, 9.898, 9.733], [3.43, 5.848, 6.452], [1.314, 0.474, 0.107], [10.921, 6.287, 8.398], [10.929, 6.986, 3.952], [4.407, 6.306, 2.553], [8.113, 9.028, 9.423], [9.579, 9.66, 6.265], [8.163, 4.065, 3.015], [1.67, 4.223, 0.631]]}}, "run_times": ["melt and quench on the learned potential PET-MAD-S 1.6 (with VASP's single points, to correct its pressure), 6 runs (100 atoms): 7,415 to 8,962 s each on 4 vCPUs (AMD EPYC).", "r²SCAN+rVV10 relaxation in VASP, 6 runs (100 atoms): 320 to 1,343 s each on 16 vCPUs (AMD EPYC).", "r²SCAN response to a field in VASP, 4 runs (100 atoms): 1,174 to 1,886 s each on 16 vCPUs (AMD EPYC, Intel Xeon).", "r²SCAN+rVV10 force constants in VASP, 4 runs (100 atoms): 588 to 1,326 s each on 16 vCPUs (AMD EPYC, Intel Xeon).", "r²SCAN+rVV10 elastic constants in VASP, 6 runs (100 atoms): 1,047 to 1,628 s each on 16 vCPUs (AMD EPYC, Intel Xeon).", "HSE06 levels in VASP, 4 runs (100 atoms): 258 to 465 s each on 16 vCPUs (AMD EPYC, Intel Xeon).", "r²SCAN optical spectrum in VASP, 4 runs (100 atoms): 560 to 910 s each on 16 vCPUs (AMD EPYC, Intel Xeon)."]}